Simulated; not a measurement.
{"formula": "Rb3NaCa2F9", "space_group": "P-3m1", "property": "orbital make-up of the electronic states", "method": {"name": "r²SCAN, with Löwdin's projections of the states", "program": "our DFT code", "known_error": "In our tests on 61 crystals, our DFT code and VASP agreed within 0.05 eV on a centre and 1 point on a share nine times in ten, but another choice of orbitals often changes a share by 10 to 60% of itself, and typically moves a centre by 0.1 eV, or by 0.3 for an early metal's d and 0.7 for a metal's p."}, "notes": ["Our DFT code projects the states on free atoms' orbitals, made orthogonal by Löwdin's method, and our own script averages over energy, so counts and shares are approximate.", "A shell's centre is the mean energy of the middle 80% of its filled states, over all its element's atoms, and its marks are the means around their 10% and 90% points. Its count includes its share of the bonds, so a formally empty shell has one too.", "What a shell has below the lowest energy that is counted, as in the 2s bands of N, O and F, is left out, so its count can be short.", "Energies are from the Fermi level, and states are counted down to −12 eV, or −17 for Rb 4p. A shell may have gaps between its marks, so its centre is a mean and needn't be a level. Weight in a distant band can pull a mark far out, and the centre too.", "Densities of states are of both spins, and are converged to about 5%, except beside narrow peaks and in dips. Those at the Fermi level are averaged over about 0.1 eV, so beside a steep edge they take in its tail.", "The empty d shell of Rb isn't projected on, though those of Ca, Sr and Ba are. So the other atoms' figures take in part of that weight, and can read up to about a fifth higher than they would beside one of those three.", "The rest of the states lies in shells that aren't named, such as most elements' outer s, or in no orbital, as between the atoms. Most metals' empty p shells aren't projected on, so their neighbours' counts and shares take in part of that weight.", "The empty d shell of Ca is projected on for the shares, and not for the counts.", "The d shell of Ca is wide enough to take in part of the neighbours' states, so its weight at the Fermi level can be too high.", "These states are calculated without spin–orbit coupling, which would split Rb 4p.", "The remaining notes are on the crystal's structure and ground state.", "r²SCAN can give a metal moments that are too large, or that the real one lacks, and can choose the wrong order."], "caution": "The crystal's structure or ground state is in some doubt; see the notes after the results.", "values": {"filled_shells": {"Rb 4p": {"electrons_per_atom": 6.0, "centre_eV": -7.02, "lower_mark_eV": -7.1, "upper_mark_eV": -6.9}, "F 2p": {"electrons_per_atom": 5.7, "centre_eV": -0.76, "lower_mark_eV": -1.4, "upper_mark_eV": -0.2}}, "states_at_the_fermi_level_per_eV_per_atom": 0.84, "mean_states_per_eV_per_atom_in_ranges_from_the_fermi_level": {"−1.5 to 0 eV": 2.25, "−0.3 to 0 eV": 1.46, "0 to 0.3 eV": 0.22, "0 to 1.5 eV": 0.044}, "shares_at_the_fermi_level_percent": {"F 2p": 99, "the rest": 1}, "states_at_the_fermi_level_per_eV_per_atom_of_its_element": {"Ca 3d": 0.011, "F 2p": 1.38}}, "structure": {"cell": {"a": 6.251, "c": 7.758}, "sites": [["Rb", "1a", 0, 0, 0], ["Rb", "2d", "1/3", "2/3", 0.3471], ["Na", "1b", 0, 0, 0.5], ["Ca", "2d", "1/3", "2/3", 0.8359], ["F", "3e", 0.5, 0, 0], ["F", "6i", 0.1681, 0.8319, 0.6666]], "relaxed_in": "r²SCAN", "starting_structure": "a calculated one from the Alexandria database"}, "ground_state": {"method": "r²SCAN", "program": "our DFT code", "energy_above_hull_meV_per_atom": 59, "magnetic_order": "ferromagnetic", "kind_of_order_is_decided_in_this_method": false}, "notes_on_the_results": {"notes": ["Within 1.5 eV of the Fermi level the density of states, per eV and atom and averaged over about 0.1 eV, is highest (3.14) at −0.45 eV. It stays above half of that from −1.38 to −0.18 eV. Within 1.5 eV of the Fermi level it is lowest (0.000) at the upper end of that range.", "The remaining notes are on the crystal's structure and ground state.", "The magnetic order is undecided, since the lowest states are too close to rank with confidence.", "The ground state's Fermi level lies less than 0.1 eV below a gap of about 7.5 eV, with 1 hole between them for every 15 atoms. The crystal's carriers and moments are those of holes in its anions' p bands. A functional without exact exchange spreads such holes too far, and so can a hybrid on the same symmetric structure. A real crystal would probably trap them, on single anions or in bonds between two, and not be a magnetic metal."]}, "run_times": {"this_property": ["Our DFT code, r²SCAN single point with density of states, 2 runs (15 atoms, 245 k-points, 1,296-point k-mesh for the density of states, spin-polarised): 28 to 70 s each on 16 vCPUs.", "Of these, the runs added for the analysis of the shells (methods run: r²SCAN) used 7.5 vCPU-minutes.", "Of these, the runs added for the analysis of the Fermi level (methods run: r²SCAN) used 19 vCPU-minutes.", "A calculation may also rest on runs that weren't added for it."]}}